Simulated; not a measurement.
{"formula": "VO2F", "space_group": "Cc", "property": "quasiparticle band gap", "method": {"name": "G₀W₀ from r²SCAN with the DFT code's correction for the incomplete basis, without phonons or spin–orbit coupling", "program": "The DFT code, with the basis correction from", "known_error": "In our tests on 28 compounds of Ti, V or Cr, G₀W₀ from r²SCAN with the basis correction and the self-energy's diagonal alone missed 9 measured band gaps by 0.3 eV on average (by 6% in the median) and by 0.9 at worst, and was too wide in 7 and too narrow in 2. It lay from 0.27 eV below to 2.61 eV above the 19 measured optical gaps, which excitons can lower, and differed from them by 32% in the median. Spin–orbit coupling was included in 24 of those tests."}, "notes": ["Excitons absorb light below this gap: by some tens of meV in a covalent semiconductor, by up to several tenths of an eV in an oxide, and by 1 to 4 eV where molecular ions or separate groups, such as NO₂⁻ or VO₄³⁻, hold them.", "Coordinates of k are in the reciprocal axes of the conventional cell."], "values": {"band_gap_eV": 2.98, "gap_type": "indirect, but nearly direct", "valence_top_at": "near k = (0, 0.2, 0)", "conduction_bottom_at": "Γ", "least_direct_gap_eV": 3.0, "least_direct_gap_at": "Γ", "numerical_error_eV": 0.25, "quasiparticle_weight_at_valence_top": 0.7, "quasiparticle_weight_at_conduction_bottom": 0.71, "gap_between_the_same_states_in_r²SCAN_eV": 1.82, "gap_between_the_same_states_with_bare_exchange_eV": 13.6}, "structure": {"cell": {"a": 8.98, "b": 4.993, "c": 5.162, "beta": 122.59}, "sites": [["V", "4a", 0, 0.2336, 0], ["O", "4a", -0.0011, 0.0371, 0.7016], ["O", "4a", 0.2006, 0.3321, 0.1955], ["F", "4a", 0.4137, 0.0355, 0.6915]], "relaxed_in": "r²SCAN", "starting_structure": "a calculated one from the Materials Project"}, "ground_state": {"method": "r²SCAN", "program": "dft", "energy_above_hull_meV_per_atom": 4, "band_gap_eV": 1.82, "magnetic_order": "none"}, "notes_on_the_results": {"notes": ["At their nearest, the two edges' k-points lie 0.25 Å⁻¹ apart.", "Other k-points, in another valley or along a flat band, lie so near an edge in energy that whether the gap is direct is too close to tell. Taken at face value, the valence band is 0.02 eV lower at Γ than at a point near k = (0, 0.2, 0), and the conduction band is about as high at the zone-boundary point k = (1, 0, 0) as at Γ.", "On 64 k-points, with the screening and the empty bands cut off at 100 eV, G₀W₀'s gap is an unconverged 3.25 eV between the final edge states. Extrapolating the mesh, from 32 and 64 points, changes that by 0.00 eV. The DFT code's own correction for the incomplete basis, taken from two further runs on that finer mesh, one without it and one with it and with the program's own choice of bands and screening cutoff, changes it by −0.27 eV. An edge lies between the mesh's points, where the correction is interpolated. The numerical error is about ±0.25 eV, mostly from the basis. The basis's share of that error isn't measured for this crystal, but is taken as 40% of the correction, and at least 0.25 eV.", "The compact d levels of V converge very slowly with the basis in GW, so where they form a band edge, the gap rests on the DFT code's correction for that basis, and may be off by a few tenths of an eV. Its accuracy isn't established for V, where the error may be larger.", "As is usual, this G₀W₀ takes only the self-energy's diagonal, and linearises the quasiparticle equation. The weights Z are from the runs without the basis correction.", "The DFT code gives the quasiparticle levels and their correction for the basis, and our own scripts extrapolate them in k-points and interpolate them onto a denser mesh of k-points."]}, "run_times": {"this_property": ["G₀W₀@r²SCAN quasiparticle energies with their ground state, 2 runs (8 atoms, 253 bands, 100 eV screening cutoff): 17 s (32 k-points) and 25 s (4×4×4 k-mesh) on 4 vCPUs (Intel Xeon).", "r²SCAN single point with band energies (8 atoms, 120 k-points, bands at 17 k-points): 8 s on 4 vCPUs (Intel Xeon).", "G₀W₀@r²SCAN quasiparticle energies without the basis correction, with their ground state (8 atoms, 4×4×4 k-mesh, 253 bands, 100 eV screening cutoff): 64 s on 4 vCPUs (Intel Xeon).", "G₀W₀@r²SCAN quasiparticle energies with the basis correction, with their ground state (8 atoms, 4×4×4 k-mesh, 173 bands, 101 eV screening cutoff): 68 s on 4 vCPUs (Intel Xeon).", "Together these used 12 vCPU-minutes."]}}